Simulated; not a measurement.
{"formula": "RbAl(SO4)2", "space_group": "C2/m", "property": "effective masses", "method": {"name": "r²SCAN without spin–orbit coupling or phonons, as the bare bands' conductivity masses, averaged over each edge's carriers at 300 K", "program": "The DFT code and BoltzTraP2 26.3.1", "known_error": "We have no test on bands as narrow as its holes', whose masses depend strongly on the functional, and whose real carriers often hop as small polarons, while in our tests the electrons' masses of 12 semiconductors were 8% off HSE06's."}, "notes": ["A carrier's mass is the harmonic mean over directions.", "The distance to the next band is the least at one k-point, among the states within 0.1 eV of the edge.", "Coordinates of k are in the reciprocal axes of the conventional cell.", "The remaining notes are on the crystal's structure and ground state.", "The gap in r²SCAN is typically 20 to 30% too narrow, by our tests."], "structure": {"cell": {"a": 8.043, "b": 5.035, "c": 8.182, "beta": 95.52}, "sites": [["Rb", "2a", 0, 0, 0], ["Al", "2c", 0, 0, 0.5], ["S", "4i", 0.3699, 0, 0.6866], ["O", "4i", 0.2288, 0, 0.5579], ["O", "4i", 0.32, 0, 0.8519], ["O", "8j", 0.0256, 0.2611, 0.3368]], "relaxed_in": "r²SCAN", "starting_structure": "a calculated one from the Open Quantum Materials Database"}, "values": {"electron_mass_mₑ": 0.54, "electron_masses_by_direction_mₑ": {"at 21° from [10−1]": 0.55, "across that direction": 0.54}, "electron_density_of_states_mass_mₑ": 0.54, "effective_density_of_conduction_states_at_300_K_per_cm3": 9.9e+18, "conduction_bottom_at": "Γ", "distance_to_the_next_conduction_band_eV": 1.44, "hole_mass_mₑ": 3.5, "hole_masses_by_direction_mₑ": {"along b": 1.4, "at 2° from [10−1]": 8.2, "at 3° from [101]": 33}, "hole_density_of_states_mass_mₑ": 7.3, "effective_density_of_valence_states_at_300_K_per_cm3": 5e+20, "valence_top_at": "zone-boundary point k = (1, 0, 0)", "distance_to_the_next_valence_band_eV": 0.19}, "ground_state": {"method": "r²SCAN", "program": "dft", "energy_above_hull_meV_per_atom": 0, "magnetic_order": "none"}, "run_times": {"this_property": ["r²SCAN single point with band energies (12 atoms, 64 k-points, bands at 95 k-points): 29 s on 4 vCPUs (Intel Xeon).", "r²SCAN single point with band energies, 4 runs (12 atoms, 64 k-points): from 9 s (bands at 197 k-points) to 19 s (bands at 320 k-points) on 16 vCPUs (Intel Xeon), summing to 56 s.", "BoltzTraP2, band interpolation and Boltzmann transport (12 atoms, 4 bands, 542 irreducible k-points): 11 s on 4 vCPUs (Intel Xeon).", "Together these used 18 vCPU-minutes."]}}